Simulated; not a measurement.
{"formula": "AuSn3Se2", "space_group": "I4/mmm", "property": "electric field gradients and quadrupole couplings", "method": {"name": "r²SCAN+rVV10", "program": "dft", "known_error": "These runs use's own PAW data, which differ from the ground state's."}, "notes": ["The gradients are for atoms at rest. Vzz is the tensor's principal value of largest size. A coupling is the size of eQVzz/h, for the isotope's tabulated quadrupole moment Q (Stone, IAEA, INDC(NDS)-0833, 2021). A site's number counts its element's sites in the structure's order.", "Spin–orbit coupling is left out, which can move the gradients at and beside Au and Sn. In our tests it moved some heavy elements' by next to nothing, and Bi's in Bi₂Se₃ by over half."], "caution": "Some of these results are doubtful; see the notes after them.", "values": {"sites": {"Au": {"Vzz_1e21_V_per_m2": -6.2, "asymmetry": 0.0, "Vzz_axis": "along c (towards a neighbouring Sn)", "isotope": "197Au", "quadrupole_coupling_size_MHz": 82.0, "highest_NQR_line_MHz": 41.0}, "Sn1": {"Vzz_1e21_V_per_m2": 19.2, "asymmetry": 0.0}, "Sn2": {"Vzz_1e21_V_per_m2": -14.7, "asymmetry": 0.0}, "Se": {"Vzz_1e21_V_per_m2": null}}}, "structure": {"cell": {"a": 4.115, "c": 17.504}, "sites": [["Au", "2a", 0, 0, 0], ["Sn", "2b", 0, 0, 0.5], ["Sn", "4e", 0, 0, 0.1592], ["Se", "4e", 0, 0, 0.3268]], "relaxed_in": "r²SCAN+rVV10", "starting_structure": "a calculated one from the Alexandria database"}, "ground_state": {"method": "r²SCAN+rVV10", "program": "dft", "energy_above_hull_meV_per_atom": 44, "magnetic_order": "none"}, "notes_on_the_results": {"notes": ["In 10²¹ V/m², Vzz comes out as +0.04 (asymmetry 0.00) at Se. That isn't given as a value, since it changes much with the k-points.", "By Löwdin's projections in the DFT code, Au's d orbitals hold 9.63 electrons, and dxy + dx²−y² − (dxz + dyz)/2 − dz² is +0.01, with z along the axis of Vzz. These counts move charge from anions to cations, so they compare only between sites with like neighbours, and to about 0.03 electron. A positive imbalance makes Vzz more positive, but uneven p orbitals, which aren't counted, often outweigh it.", "The gradient at Au is less sure than the known error says. Those of linear gold(I) were 11 to 38% too small, and those of square-planar gold(III) up to 1.9 mm/s off, most of all where the measured one is near zero.", "At Sn1 and Sn2, a coarser mesh of k-points may change the gradient by up to a quarter, or by 0.04 × 10²¹ V/m² where it is small."]}, "run_times": {"this_property": ["r²SCAN+rVV10 single point with electric field gradients (6 atoms, 2,700 k-points): 66 s on 4 vCPUs (Intel Xeon).", "r²SCAN+rVV10 single point with electric field gradients on a coarser k-mesh as a check (6 atoms, 1,600 k-points): 61 s on 4 vCPUs (Intel Xeon).", "r²SCAN+rVV10 single point (6 atoms, 576 k-points): 17 s on 4 vCPUs (AMD EPYC).", "Together these used 9.6 vCPU-minutes."]}}